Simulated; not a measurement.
{"formula": "TiPd", "space_group": "Pmma", "property": "magnetic ordering temperature, exchange couplings and magnons", "method": {"name": "r²SCAN linear response, with a classical Monte Carlo", "program": "The DFT code and UppASD 6.0.2"}, "notes": ["The spins are turned slightly, with all the electrons free to relax, and the energy is mapped on E = −Σ J e·e over pairs of unit vectors, so a positive J favours parallel spins.", "The Curie–Weiss temperature is much rougher than an ordering temperature, and can have the wrong sign where couplings compete.", "A coupling's neighbours are the number of such pairs that an atom of its first site has, on average.", "The remaining notes are on the crystal's structure and ground state.", "A real form can lie above another if it is made at high pressure or temperature. DFT can also misrank two forms, as r²SCAN puts rutile above anatase, and hcp Co above bcc.", "r²SCAN can give a metal moments that are too large, or that the real one lacks, and can choose the wrong order."], "caution": "Some of these results are doubtful; see the notes after them.", "values": {"neel_temperature_K": 165, "mean_field_temperature_K": 371, "curie_weiss_temperature_K": 366, "model_keeps_the_order": true, "magnon_bandwidth_meV": 492, "mean_spins_with_what_they_induce_μB": {"Ti": 0.92}, "chief_couplings": [{"pair": "Ti–Ti", "distance_Å": 2.84, "neighbours": 2, "spins": "parallel", "J_meV": 26.7}, {"pair": "Ti–Ti", "distance_Å": 2.93, "neighbours": 2, "spins": "parallel", "J_meV": 29.9}, {"pair": "Ti–Ti", "distance_Å": 3.73, "neighbours": 2, "spins": "opposed", "J_meV": -4.0}, {"pair": "Ti–Ti", "distance_Å": 4.08, "neighbours": 4, "spins": "parallel", "J_meV": -3.4}, {"pair": "Ti–Ti", "distance_Å": 4.69, "neighbours": 4, "spins": "opposed", "J_meV": 0.9}, {"pair": "Ti–Ti", "distance_Å": 5.67, "neighbours": 2, "spins": "parallel", "J_meV": -2.6}]}, "structure": {"cell": {"a": 4.508, "b": 2.837, "c": 4.856}, "sites": [["Ti", "2e", 0.25, 0, 0.1934], ["Pd", "2f", 0.25, 0.5, 0.6822]], "relaxed_in": "r²SCAN", "starting_structure": "a calculated one from the Materials Project"}, "ground_state": {"method": "r²SCAN", "program": "dft", "energy_above_hull_meV_per_atom": 6, "magnetic_order": "antiferromagnetic", "kind_of_order_is_decided_in_this_method": false}, "notes_on_the_results": {"notes": ["In this calculation it is a metal.", "All of one atom's couplings add up to: Ti +95.8 meV. In such a sum each counts as positive where it favours this order. The model fades them out between 12 and 24 Å, and each sum is of the faded ones, though the chief couplings are given whole. In the model, parallel spins lie 0.63 meV per spin above this order, with the structure held.", "In the model this order is stable against every small turn, so no spiral, canting or other order lies lower.", "Moments this small change their size as they turn, which the model leaves out, so the temperatures may be wrong by a factor of two or more. Couplings that oppose this order cancel 35% of those that favour it. The Monte Carlo's figure is sensitive to errors in that share.", "The magnons are from linear spin-wave theory without anisotropy, and long waves travel at 5.6 km/s in the fastest direction. The long waves' speed in the slowest direction couldn't be settled. But the long waves depend too much on distant couplings for that to be given as a value. The higher magnons would be broadened by the electrons' spin flips. The model holds these small moments at a fixed size, so its magnons may be far off.", "The response is on a k-mesh of 935 points, with a smearing of 0.1 eV.", "A metal's distant couplings converge slowly. In our test on 142 metals of up to 16 atoms, by the force theorem, a k-mesh 1.5 times as fine, with the couplings faded out by 36 Å, changed the mean-field temperature by a median 1%. It changed those stiffnesses and magnon speeds that we would give as values by a median 3%, and one in ten by over 14%, and it reversed the order's stability against small turns in 9 of the metals.", "With all its spins parallel, the crystal lies 1.5 meV per spin above this order in r²SCAN, which is far more than in the model. The long magnons' speed rests on that energy, so the model's is doubtful.", "The remaining notes are on the crystal's structure and ground state.", "The crystal lies 6 meV per atom above another structure of this formula, one built by analogy in space group P31m.", "The magnetic order is undecided, since the lowest states are too close to rank with confidence."]}, "run_times": {"this_property": ["r²SCAN single point (8 atoms, 112 k-points, spin-polarised, light settings): 18 s on 4 vCPUs (Intel Xeon).", "r²SCAN single point with exchange couplings (8 atoms, 935 k-points, spin-polarised): 10 min on 16 vCPUs (Intel Xeon).", "UppASD, classical Heisenberg Monte Carlo temperature scan with the model's ground state and spin waves (4 spins and 3,716 couplings per cell, supercells of some thousands of spins): 7.8 min on 4 vCPUs (AMD EPYC).", "Together these used 3.2 vCPU-hours."]}}